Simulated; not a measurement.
{"formula": "Ni7RhPt2", "space_group": "P-1", "property": "electric field gradients and quadrupole couplings", "method": {"name": "r²SCAN", "program": "our DFT code", "known_error": "These runs use our DFT code's usual PAW data, as the ground state did."}, "notes": ["The gradients are for atoms at rest. Vzz is the tensor's principal value of largest size. A coupling is the size of eQVzz/h, for the isotope's tabulated quadrupole moment Q (Stone, IAEA, INDC(NDS)-0833, 2021). A site's number counts its element's sites in the structure's order.", "Spin–orbit coupling is left out, which can move the gradients at and beside Pt. In our tests it moved some heavy elements' by next to nothing, and Bi's in Bi₂Se₃ by over half.", "We haven't compared a gradient at Pt with measurement, so the known error doesn't cover it.", "The gradients are those of the magnetic state, whose order, uneven filling of the orbitals or slight distortion can give a site a gradient or an asymmetry that the structure's symmetry forbids. Where it makes a site's atoms differ, the largest is given. An NQR line leaves out the hyperfine field of that order, which would split it.", "The remaining notes are on the crystal's structure and ground state.", "r²SCAN can give a metal moments that are too large, or that the real one lacks, and can choose the wrong order."], "caution": "Some of these results are doubtful; see the notes after them.", "structure": {"cell": {"a": 4.426, "b": 4.499, "c": 6.8, "alpha": 103.05, "beta": 108.51, "gamma": 99.57}, "sites": [["Ni", "1a", 0, 0, 0], ["Ni", "2i", 0.1953, 0.5877, 0.1924], ["Ni", "2i", 0.4001, 0.2042, 0.3966], ["Ni", "2i", 0.4014, 0.703, 0.9016], ["Rh", "1g", 0, 0.5, 0.5], ["Pt", "2i", 0.212, 0.1083, 0.7119]], "relaxed_in": "r²SCAN", "starting_structure": "a calculated one from the Alexandria database"}, "values": {"sites": {"Ni1": {"Vzz_1e21_V_per_m2": -3.37, "asymmetry": 0.39, "isotope": "61Ni", "quadrupole_coupling_size_MHz": 13.2, "highest_NQR_line_MHz": 6.77}, "Ni2": {"Vzz_1e21_V_per_m2": -2.06, "asymmetry": 0.16, "isotope": "61Ni", "quadrupole_coupling_size_MHz": 8.08, "highest_NQR_line_MHz": 4.06}, "Ni3": {"Vzz_1e21_V_per_m2": -2.14, "asymmetry": 0.79, "isotope": "61Ni", "quadrupole_coupling_size_MHz": 8.37, "highest_NQR_line_MHz": 4.6}, "Ni4": {"Vzz_1e21_V_per_m2": 0.65, "asymmetry": 0.26, "isotope": "61Ni", "quadrupole_coupling_size_MHz": 2.53, "highest_NQR_line_MHz": 1.28}, "Rh": {"Vzz_1e21_V_per_m2": -1.5, "asymmetry": 0.72}, "Pt": {"Vzz_1e21_V_per_m2": 1.02, "asymmetry": 0.56, "Vzz_axis": "along its bonds to Ni and Pt"}}}, "ground_state": {"method": "r²SCAN", "program": "our DFT code", "energy_above_hull_meV_per_atom": 23, "magnetic_order": "ferromagnetic"}, "notes_on_the_results": {"notes": ["At Pt, a coarser mesh of k-points changes the gradient by 5%.", "By Löwdin's projections in our DFT code, Pt's d orbitals hold 9.01 electrons, and dxy + dx²−y² − (dxz + dyz)/2 − dz² is +0.02, with z along the axis of Vzz. These counts move charge from anions to cations, so they compare only between sites with like neighbours, and to about 0.03 electron. A positive imbalance makes Vzz more positive, but uneven p orbitals, which aren't counted, often outweigh it.", "The gradient at Pt is what is left of large parts that cancel.", "The gradient at Ni1, Ni2, Ni3 and Ni4 is less sure than the known error says. In our repeats of gradients over 0.3 × 10²¹ V/m² that passed our other checks, our DFT code's and VASP's sizes differed by over a quarter at 17 of 48 sites of Ni, against 4% of the sites of most other elements.", "At Ni1, Ni2, Ni3, Ni4 and Rh, a coarser mesh of k-points may change the gradient by up to a quarter, or by 0.04 × 10²¹ V/m² where it is small."]}, "run_times": {"this_property": ["Our DFT code, r²SCAN single point with electric field gradients (10 atoms, 3,640 k-points, spin-polarised): 4.9 min on 60 vCPUs (Intel Xeon).", "Our DFT code, r²SCAN single point with electric field gradients on a coarser k-mesh as a check (10 atoms, 1,728 k-points, spin-polarised): 7.1 min on 16 vCPUs (Intel Xeon).", "Our DFT code, r²SCAN single point (10 atoms, 847 k-points, spin-polarised): 4.2 min on 16 vCPUs (AMD EPYC).", "Together these used 7.9 vCPU-hours."]}}